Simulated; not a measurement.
{"formula": "CsNa2CuCl4", "space_group": "Cmcm", "property": "refractive index and optical absorption", "method": {"name": "r²SCAN+rVV10 by independent particles, moved to HSE06's gap, without excitons, local fields, phonons or spin–orbit coupling", "program": "dft", "known_error": "In our tests on 54 crystals with direct gaps over 1.2 eV, it missed the refractive index measured below the gap by 3% on average, while Abbe numbers were about a quarter too high, and absorption near the edge was often only half the measured."}, "notes": ["The onsets rest on HSE06's gap, which is too narrow in such halides, and leave out excitons, which lower a real edge and so take back part of that error. In our tests on five, that gap lay from 1.5 eV under the measured edge of absorption to 0.3 above it.", "The remaining notes are on the crystal's structure and ground state.", "r²SCAN binds monovalent Cu in halides too weakly against divalent Cu and the metal, by 0.3 to 0.5 eV for each Cu atom in our tests against measurement. So it makes the real CuCl, CuBr and CuI unstable, and halides with less Cu too stable.", "r²SCAN+rVV10 puts Cu's and Ag's filled d levels too high, so such a compound's gap is typically 1 to 2 eV too narrow, and can close."], "values": {"refractive_index_at_long_wavelengths": 1.67, "electronic_permittivity": 2.8, "refractive_index_at_589_nm": 1.69, "refractive_index_at_589_nm_by_polarisation": {"along a": 1.71, "along b": 1.69, "along c": 1.68}, "birefringence_at_long_wavelengths": 0.021, "birefringence_at_589_nm": 0.026, "abbe_number": 43, "onset_of_direct_absorption_at_1_per_μm_eV": 4.46, "onset_above_band_gap_eV": 0.16, "onset_of_direct_absorption_at_10_per_μm_eV": 6.5, "direct_absorption_at_589_nm_per_μm": 0, "efficiency_of_an_ideal_solar_cell_0.5_μm_thick_by_direct_absorption_percent": 0.0}, "structure": {"cell": {"a": 4.043, "b": 14.145, "c": 13.922}, "sites": [["Cs", "4c", 0, 0.1059, 0.25], ["Na", "8f", 0, 0.3716, 0.0499], ["Cu", "4c", 0, 0.8299, 0.25], ["Cl", "4a", 0, 0, 0], ["Cl", "4c", 0, 0.4145, 0.25], ["Cl", "8f", 0, 0.2551, 0.6099]], "relaxed_in": "r²SCAN+rVV10", "starting_structure": "a calculated one from the Alexandria database"}, "ground_state": {"method": "r²SCAN+rVV10", "program": "dft", "energy_above_hull_meV_per_atom": 30, "magnetic_order": "none"}, "notes_on_the_results": {"notes": ["Every transition is moved up by 1.39 eV, which makes the least direct gap 4.32 eV, as in HSE06. The band gap in HSE06 is 4.29 eV, and without phonons nothing is absorbed between the two.", "The transition across r²SCAN+rVV10's least direct gap, at Γ, is weak: its Kane energy 2|p|²/m is 0.52 eV, as a mean over polarisations (1.2 along a, 0.33 along b and 0.00 along c). That is summed over the 3 transitions within about 0.03 eV of the lowest. The first transition at that point whose mean Kane energy is 1 eV or more lies 2.58 eV higher.", "Some polarisation reaches 1 per μm at 4.37 eV, and at 5.00 eV all of them do, a spread of 0.63 eV. By axis, it is first reached at 4.37 eV along a, 5.00 eV along b and 4.75 eV along c.", "Up to 11 eV, the mean ε₂, smoothed by 0.1 eV, has peaks of 0.48 at 5.2 eV, 1.3 at 7.4 eV and 3.8 at 9.7 eV."]}, "run_times": {"this_property": ["HSE06 single point with band energies (16 atoms, 24 k-points, bands at 3 k-points): 30 s on 16 vCPUs (Intel Xeon).", "r²SCAN+rVV10 single point with independent-particle optics (16 atoms, 48 k-points, 24-point k-mesh for the optics, 147 bands, k·p interpolation between the k-points): 86 s on 4 vCPUs (Intel Xeon).", "r²SCAN+rVV10 single point with independent-particle optics (16 atoms, 48 k-points, 1 k-point for the optics, 33 empty bands): 53 s on 4 vCPUs (Intel Xeon).", "Together these used 17 vCPU-minutes."]}}